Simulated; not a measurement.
{"formula": "Cd5OS4", "space_group": "I-4m2", "property": "point defect", "of": {"defect": "In on Cd's site", "site": ["Cd", "4e", 0, 0, 0.2165]}, "method": {"name": "r²SCAN supercell at one k-point, searched from several starting structures in PBEsol, relaxed in VASP, given its energies by single points in our DFT code, corrected for its size, and set against HSE06's band edges", "program": "VASP 6.6.1 for the supercells' structures, with our DFT code for their energies, our DFT code for the band edges and the permittivity, and pydefect 0.10.1 for the correction", "known_error": "Twenty donors' levels were 0.15 eV from measured ones on average, but the seven deeper than 0.1 eV were 0.4 off and the worst 1.4; formation energies were 0.5 eV off for Schottky and Frenkel pairs, nearly all in halides, and a like calculation of neutral oxygen vacancies was 0.8 eV off. All those tests but the oxygen vacancies' had VASP's energies for the supercells, and not our DFT code's. The cells weren't relaxed again in our DFT code, which would usually change the energies only slightly."}, "notes": ["Only the nearest neighbours are listed, so longer bonds may be left out.", "The remaining notes are on the crystal's structure and ground state.", "The gap of an oxide of Zn, Cd, In or tetravalent Sn in r²SCAN is often half the real one."], "caution": "Some of these results are doubtful; see the notes after them.", "structure": {"cell": {"a": 4.093, "c": 27.639}, "sites": [["Cd", "2a", 0, 0, 0], ["Cd", "4e", 0, 0, 0.2165], ["Cd", "4e", 0, 0, 0.3913], ["O", "2c", 0, 0.5, 0.25], ["S", "4f", 0, 0.5, 0.0543], ["S", "4f", 0, 0.5, 0.6627]], "relaxed_in": "r²SCAN", "starting_structure": "a calculated one, made by putting other elements into a structure from the Materials Project or the Crystallography Open Database and relaxing it with the learned potential PET-OMat"}, "values": {"host_band_gap_eV": 1.74, "stable_charges": [1, 0], "further_charges_may_be_stable": true, "transition_levels": [{"charges": "+1/0", "above_valence_band_eV": 1.72, "below_conduction_band_eV": 0.02, "kind": "shallow donor"}], "formation_energy_with_fermi_level_at_valence_band_top_eV": {"+1": -1.07, "0": 0.65}, "formation_energy_with_fermi_level_in_mid_gap_eV": -0.2, "growth_for_these_energies": {"favours_the_defect": "most", "chemical_potentials_from_elements_at_0_K_eV": {"In": -0.92, "Cd": 0.0}, "in_equilibrium_with": ["the phases into which the crystal would decompose, in its place", "elemental Cd", "solid CdO from the Materials Project", "solid CdIn₂O₄ from the Materials Project"]}}, "ground_state": {"method": "r²SCAN", "program": "our DFT code", "energy_above_hull_meV_per_atom": 48, "magnetic_order": "none"}, "notes_on_the_results": {"notes": ["Charges from +1 to −1 were calculated, in a supercell of 90 atoms whose images lie 12.3 Å apart. There, at one mean-value k-point, away from Γ, VASP relaxed ten defect structures with PBEsol, and then, with r²SCAN, the best at each charge that the defect held. A relaxation stops, often at its first step in the second functional, once it is predicted to gain under 4 meV more in the first or 8 meV in the second, and that gain is counted. One that runs out of steps may have up to 50 meV left. The size correction (after Kumagai and Oba) uses a static permittivity of 9.7 to 10.2 by axis. Of three sites it is on the one that is lowest at a charge of +1, by 0.41 and 0.43 eV in PBEsol. Its other charges were started only there, and on another site its levels may differ.", "Aligned by the mean electrostatic potential, HSE06's valence-band top lies 0.40 eV below r²SCAN's, and its conduction-band bottom 0.18 eV above r²SCAN's, whose gap is 1.16 eV with the supercell's settings. Unless it is said below, a deep level stays put while those edges move, so its depth changes by that edge's shift.", "The formation energies and levels are from single points in our DFT code with r²SCAN, at the same k-point, on the structures that VASP relaxed: the perfect cell's and the defect's at a charge of +1. The elements' energies are our DFT code's too, as the chemical potentials are. The structures, the spins, the orbitals that decide which states count and the band masses are VASP's. So are r²SCAN's own gap and band edges above.", "The level (+1/0) is shallow: no deeper state of its electron was found by a search that began in PBEsol, and a hydrogen-like model with a calculated band mass of 0.16 free-electron masses binds it by roughly 0.022 eV.", "At a charge of +1, it has 2 O at 2.11 Å and 2 S at 2.44 Å, where Cd had 2 O at 2.25 Å and 2 S at 2.53 Å.", "These energies put the crystal 48 meV per atom above its competing phases of other formulas, so it is taken as level with them, which narrows the chemical potentials' range or fixes them.", "At a charge of −1 the extra electrons spread widely from each of the search's usual starting structures that settled in PBEsol, whose conduction band lies too low. So three distorted starting structures were relaxed again at a k-point where that band lies 0.71 eV higher. None gave a settled structure with those electrons localised in the gap. A DX centre isn't ruled out.", "O₂ is taken as no richer than at 1000 K and 1 bar, and all else is at 0 K. With the Fermi level less than 1.07 eV above the valence-band top its energy is below zero, so it would form until it had pushed the Fermi level back."]}, "run_times": {"this_property": ["Our DFT code, r²SCAN single point (10 atoms, 49 k-points): 9 s on 4 vCPUs (AMD EPYC).", "Our DFT code, HSE06 single point with band energies (10 atoms, 81 k-points, bands at 1 k-point): 65 s on 16 vCPUs (AMD EPYC).", "Our DFT code, r²SCAN single point with band energies (10 atoms, 147 k-points, bands at 4 k-points): 14 s on 4 vCPUs (AMD EPYC).", "Our DFT code, r²SCAN DFPT Γ-point phonons, permittivity and Born charges with their ground state (10 atoms, 128 k-points, further k-points of its own for the field's response): 92 s on 16 vCPUs (AMD EPYC).", "pydefect, finite-size charge corrections, 9 runs: 2 to 3 s each on 4 vCPUs (AMD EPYC), summing to 25 s.", "Our DFT code, r²SCAN single point, 2 runs (90 atoms, 1 k-point): 62 s (charged cell) and 2.6 min on 4 vCPUs (Intel Xeon).", "Its runs, timed or not, include those on the perfect crystal, and any on an element, but not those behind its hull of competing phases."]}}